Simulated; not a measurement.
{"film": "TiN", "face": "TiN(100)", "precursor": "TiCpCl3", "co_reactants": ["NH3", "H2"], "abbreviations": {"CpH": "cyclopentadiene, C5H6", "Cp": "cyclopentadienyl, C5H5"}, "about": "A calculated cycle of thermal atomic layer deposition (ALD), in growth on one face of the film itself, so it says nothing of nucleation on another material. Its values are calculated, and use a measurement only where they say so. The precursor and the process may never have been tried, and volatility wasn't calculated. * marks an adsorbed species, (g) a gas and (s) a solid. Formulas show which atoms are joined, and no multiple bonds.", "caveat": "In rev-vdW-DF2's tests of this slab with Cl, CO and an adatom, a finer k-mesh than the energies' moved an energy of adsorption by up to 0.03 eV (1.4%), a wider cell (where the site was the same) by 0.010 eV (0.5%), and more held layers by 0.12 eV (6.2%), where the percentages are of those energies' mean size. Its low work function can bring the program's warning of density in the vacuum, but 7.5 Å more vacuum moved the energies of NH₃, NH₂ and Br by under 0.001 eV (0.1% of their binding). Vibrations are taken on a rigid slab, so by the reduced mass the stretch of a bond to one of its N, other than H's, can be a quarter or more too low.", "series": ["Thermal ALD on TiN(100) with NH3 and then H2, in which the metal's precursor changes", "Thermal ALD on TiN(100) from TiCpCl3, in which the co-reactant changes", "Thermal ALD from TiCpCl3 and NH3 and then H2, in which the film or its face changes"], "conditions": "TiCpCl3 at 10 Pa for 2 s, then NH3 at 100 Pa for 10 s, then H2 at 100 Pa for 10 s, each followed by 5 s in vacuum.", "method": {"slab": "The slab was cut from the crystal at rev-vdW-DF2's lattice (a = 4.230 Å), and is 6.4 Å thick, with its lowest 50% of atoms held and N and Ti outermost. In rev-vdW-DF2 it had the lowest surface energy of 6 endings with the film's own formula, of 6 low-index faces that aren't polar, each in its smallest cell.", "dft": "Plane-wave PAW DFT in our DFT code. Each adsorbed fragment and each step was calculated alone on a slab about 11 to 14 Å wide. Learned potentials proposed poses and paths, and rev-vdW-DF2 gave the structures and the adsorbates' harmonic vibrations. r²SCAN+rVV10, optB88-vdW and RPBE are single points on those. optB88-vdW is close kin to rev-vdW-DF2, so their agreement shows little. RPBE has no dispersion, and can leave a molecule unbound on those structures, which acts as a false barrier to its landing, so its kinetics means little for bulky precursors.", "network": "The steps were listed by rule: the loss of each ligand, the scissions of small fragments, chosen transfers of H and of ligands, and the ways to volatile products. A step outside that list may be faster. A metal complex or silane that any of our cycles doses is taken only in the pose in which it lands, even where a step makes it on the face. Some have a form that is lower by 0.2 to about 2 eV, so such a step can be far too slow. A larger ligand breaks down only by the one or two routes that a rough search with the learned potential PET-MAD found easiest, and takes H in one order. That choice matters: for one Ru precursor, adding other cycles' carbon fragments cut the growth 7 to 600 times, and the precursor's own deposition thousands of times. On a nitride the metal can also take one NH3, or a fragment of it, which may have fewer H as ligands leave. It keeps that while its other ligands leave in one assumed order. The metal and its N then join a nitride as at a kink, bare or with one adsorbed O, or in the further run with one halogen, and nitrides can grow in every run. No N bridges two adsorbed metal atoms, and the slab's own N can be bonded to, but leaves only by way of the solid. An amine or a hydrazine gives the metal N only by breaking on the face. For crowding, species with only N, H and the metal count as a co-reactant's, whichever reactant brought their N.", "rates": "Harmonic transition-state theory, on the adsorbates' own modes less a saddle's lowest, with those under 50 cm⁻¹ raised to that, and ideal gases with their full entropy. There's no tunnelling, and equivalent paths count once. Diffusion and a molecule's landing in its adsorbed state are assumed to have no barrier. An atom joins or leaves a solid, with no barrier, as a bare adatom. On a flat face a lone one usually lies well above the solid, so the last ligand may leave more easily at a real step or island. A metal atom can also do so with one of the face's O, as at a kink, and in a further run with one halogen. Either can give etching, which may or may not be real. Where DFT's layers of a compound film's own elements, or of Al or Zn, gather into islands, atoms also pass straight between those and the solids, which can speed etching as well as growth, though a step's values are a lone adatom's. Other atoms first have to leave theirs.", "simulation": "Our own mean-field rate equations, with 15 sites a nm² and nothing fitted to measurements, ran from the clean face for up to 100 cycles. Residues can go on building up for thousands, so even a growth that isn't marked as still changing may later fall, or stop. By-products never return, one with a metal, Si or B but no C or H leaves no faster than its vapour pressure in that functional allows (where it isn't also a reactant, and the calculated solids and 100 Pa of O2 can make it up; RPBE's is often many powers of ten above the others', and can give false etching), and the face keeps its structure. In a cycle, residues stay on top and block the face, and a solid that their chemical potentials favour is only noted. The precursor was also run by itself, on the steps that all its cycles on this face share, and once more with its metal's carbides, nitrides, oxides and phosphides free to grow and one atomic layer of the film within reach. Any carbon of its own can also become graphite, with no barrier, in a third such run, and in no other. In those three its own O, and its N except on a nitride, are crowded as its other fragments are. No other solid has a surface of its own, so the model can miss the growth of an oxide that ends a real window. The cycles ended sooner only where they repeated exactly, or were very slow to integrate. Any others are marked as still changing if their deposit varied by over 5% plus 0.005 atoms a nm² in the last 30, unless they swing. A swing's mean can depend on the time steps. The metal and each calculated compound of the film's two elements can grow, with no barrier to nucleation or to mixing, though a bare metal atom reaches a compound only through its pure solid, and one atomic layer of the earlier film can react in each cycle, or in the whole of a reactant's run by itself. Many windows rest on that depth. Bare foreign adatoms that are under 1e-20 a site name no solid, unless the face also holds islands of them, or bare carbon chains.", "crowding": "A fragment's binding weakens as in DFT's layers of it, or of one with the same two or more atoms other than H, and steeply beyond the densest, which a small cell can make too sharp for a large ligand. Any other, and NH3, is raised by the layer's spreading pressure times its van der Waals footprint, and if it's volatile by at most its binding. Any attraction in DFT's layers is left out, unless single atoms gather into islands. A gas with a calculated vapour pressure counts as volatile above 1e-4 Pa, a sharp switch that can itself start or stop the growth. Only this cycle's own layers lend their curves, so another cycle on this face may crowd the same fragment differently. A molecule that may lie on top of the layer takes almost no room, so one that evaporates slowly can pile up past a layer. A metal complex's saddle is raised as its reactants are, and any other by the mean of its two sides. There are no hydrogen bonds between unlike species, so NH3 and H2O are hindered too much. In 5678 of our rev-vdW-DF2 calculations of a fragment or a saddle in a layer of another, made after this rule was chosen, the mean rise was 0.52 eV, and 0.80 eV by this rule, whose mean error was 0.50 eV (77% of the rises' mean size). 40% of those layers were of O, CO, Cl or F, and 75% on pure metals. A full layer can jam, since a step's products need their whole size in it, which can give a false lack of growth. Growth can be very sensitive to those sizes: making one residue 7% smaller cut one cycle's a hundredfold, and giving fragments that differ only in H their own sizes, in place of one, moved some onsets by over 200 K, in several functionals alike. The model also assumes that H crowds only H, that bare metal atoms crowd only each other, that a co-reactant's own O, N, halogen, Si, B, Al or Zn species crowd only each other (but for O beside a halide or oxide precursor), and that all the rest crowd each other. In DFT's layers those groups do crowd each other. The assumption stands in for a real layer's defects and for reactions on top of it, so the groups' amounts can add up to more than a real face holds. One further run has a single group. Where a layer was calculated in two cells, and its lone fragment binds more strongly in the wider one than in the narrower, that gain is left out, as is any smaller repulsion."}, "checks_against_measurements": ["This model missed our pass mark against published processes (70% of each outcome right, and temperatures within 50 K, better than guessing their median and 75% in order). So did an earlier version, whose cases guided its changes. It ran at its own doses, on flat faces, and is fitted to no case, but wasn't built blind to any. Growth counted, self-limited or not, at any temperature that the paper tried, unless one foreign solid stayed favoured. The figures are rev-vdW-DF2's. Its new cases are too few for a pass. Of 6 processes that grew the metal, it grew it in 3, but all of those are just old cases with one more dose. In 6 that grew an oxide or a nitride, it grew no metal, but nothing else either. For 7 precursors, its temperatures of decomposition were a mean 219 K from the published ones (42% of the absolute temperature; +162 K with its sign), or 120 K (23%; +40 K) if their carbon can become graphite, against 85 K for guessing their median. Many of the published ones are only upper bounds, and one is disputed. On the old cases, which are no test of the changes, it grew the metal in 19 of the 24 that did (RPBE in 4, and rev-vdW-DF2 in 2 if every adsorbate crowds every other), and wrongly in 3 of the 11 that didn't. It was off by 78 K (16%; +58 K) in 18 lowest reported temperatures of growth, against 47 K for guessing, and by 267 K (50%; +255 K) in 8 of decomposition, or 126 K (24%; +37 K) with graphite, against 86 K. Temperatures outside 50 to 650 °C count as those ends, and without graphite 9 of the 15 precursors didn't decompose below 650 °C. Most of the processes that grew the metal burn the ligands of Ru, Rh or Ir, and none confirms the model's growth from a chloride, or of a silicide or an aluminide.", "The model also missed our pass mark on published processes for Co, Cu, Ni, Pt, W and four nitrides, with no silicide or aluminide among them. They were listed beforehand, but the model was then changed after runs on closely related cycles, and a few weren't calculated. In rev-vdW-DF2 it grew the metal in 13 of 15 that did (7 if every adsorbate crowds every other, and 4 in RPBE), though two of those were only a Cu precursor's own decomposition. The count stayed at 13 until more of nitrogen's steps were added, which made it 14, but that came after these results had been seen, so the gain is no test. It grew the metal in just 2 of 12 more that had been set aside as poorer tests. It grew a conducting nitride in 2 of 10 that did, and only from 450 °C. Of 28 that gave an oxide, another nitride or nothing, it wrongly grew the conductor in 11 (4 with that crowding), and nothing in 14. With O₂ or O₃ as the only co-reactant, all 12 processes of Co, Cu, Ni and W really gave oxides, but it gave the metal in 7. It was off by a mean 122 K (23% of the absolute temperature; +89 K with its sign) in 11 lowest reported temperatures of growth, most of all on the nitrides, against 79 K for guessing their median. In 11 temperatures of decomposition, many only bounds and none on Cu or Ni, it was off by 264 K (51%; +264 K), or 135 K (26%; +84 K) with graphite, against 66 K. Those figures count as 650 °C the 2 that didn't grow below that, and the 7 that didn't decompose (1 with graphite).", "Against the tabulated enthalpies of 26 whole reactions of 12 precursors (halides, carbonyls and RuO₄), for each molecule of precursor, the mean absolute error was 1.57 eV (47% of the mean size) in rev-vdW-DF2, 1.59 (47%) in r²SCAN+rVV10, 1.94 (57%) in optB88-vdW and 1.76 (52%) in RPBE. Every one was too far uphill in every method, so the methods' spread doesn't show this error. VASP repeated three of them in all but RPBE, and was a further 0.05 to 0.36 eV uphill (2% to 13% of the error). In rev-vdW-DF2, 93 differences between them of over 0.3 eV (5.1 on average) were 15% off, and 95% had the right sign. So rev-vdW-DF2 missed our pass mark (0.5 eV and 15%). For 3 that burn two precursors' ligands, the mean absolute error was 5.53 eV (8.9% of the mean size) in rev-vdW-DF2, 4.46 (7.1%) in r²SCAN+rVV10, 5.67 (9.1%) in optB88-vdW and 4.88 (7.8%) in RPBE. So rev-vdW-DF2 missed our pass mark (the same).", "Against 15 barriers of small molecules on Ru, Rh, Ir and NiAl, derived from measurements (three are those of functionals that match molecular beams, one of them RPBE), the mean absolute error was 0.41 eV (46% of the mean size) in rev-vdW-DF2, 0.50 (55%) in r²SCAN+rVV10, 0.35 (39%) in optB88-vdW and 0.16 (18%) in RPBE. On average rev-vdW-DF2 put the 7 from the gas 0.56 eV (77%) too low, the 5 splittings on the surface 0.29 eV (31%) too low and the 3 recombinations 0.28 eV (22%) too high. In rev-vdW-DF2, 29 differences between them of over 0.2 eV (0.87 on average) were 58% off, and 86% had the right sign. So rev-vdW-DF2 missed our pass mark (0.2 eV and 25%, with differences under 50% off and 85% right in sign). RPBE met it. Trends between faces are barely tested. No measured case had a halogen, a precursor or a large ligand, or was on Mo or a silicide.", "Against 9 binding energies of H, O and small molecules on Ru, Rh and Ir, derived from measurements, the mean absolute error was 0.33 eV (29% of the mean size) in rev-vdW-DF2, 0.49 (43%) in r²SCAN+rVV10, 0.33 (29%) in optB88-vdW and 0.29 (25%) in RPBE. In rev-vdW-DF2, all of them were too strong. RPBE's error is mostly that of NH₃ and two alkanes, which it binds too weakly or not at all. In rev-vdW-DF2, 7 differences between them of over 0.2 eV (0.61 on average) were 25% off, and 100% had the right sign. So rev-vdW-DF2 missed our pass mark (0.2 eV and 25%, with differences under 50% off and 85% right in sign). Trends between faces are barely tested. No measured case had a halogen, a precursor or a large ligand, or was on Mo or a compound."], "this_network": {"fragments": 100, "steps": {"with a saddle": 146, "with no saddle on their lowest proposed path": 6, "with an estimated top": 14, "dropped, since a fragment of theirs falls apart by itself": 5, "left out for want of a value": 8}, "layers": 15, "left_out_such_as": ["Ti(HCl)CpN* → TiCpN* + HCl*", "Ti(NH2)CpCl3* + H* → Ti(NH2)CpCl2* + HCl*", "TiCp(NH)Cl3* → Ti(HCl)CpNCl2*", "TiCp(NH)Cl2* + H* → TiCp(NH)Cl* + HCl*", "Ti(NH2)CpCl* → Ti(HCl)Cp(NH)*", "Ti(NH2)CpCl* + H* → Ti(NH2)(Cp)* + HCl*"]}, "how_steps_are_given": "Each functional's list is the reaction energy and the barrier (electronic, in eV), and log10 of the rate constant per second at 200, 300 and 400 °C. All are for the bare face, and count from reactants that lie apart, so crowding changes them. A rate is the constant times each reactant's coverage, and a landing's is for one site at its dose's pressure. The bonds and the prefactor are rev-vdW-DF2's, and the prefactor goes with the electronic barrier at 300 °C. The lists of fastest steps rank only scissions, chosen transfers and desorption, and not additions or most other reverse steps, which may be faster.", "cycle": {"simulation": "rev-vdW-DF2's at 400 °C", "outcome": "self-limited growth", "its last cycle's balance for each Ti atom, to two figures, without traces but with side reactions, which an endless supply of gas can make huge": "1.1 TiCpCl3(g) + 0.43 H2(g) + 1.1 NH3(g) → TiN(s) + 0.051 TiCl4(g) + 1.1 CpH(g) + 3 HCl(g)", "route": "One closed route along that cycle's net flows, for one unit of TiN. Others run beside it, so its net reaction needn't be the balance.", "net": {"reaction": "TiCpCl3(g) + 1/2 H2(g) + NH3(g) → TiN(s) + CpH(g) + 3 HCl(g)", "electronic energy, and free energy at 200, 300 and 400 °C with each gas at 1 bar, in eV": {"rev-vdW-DF2": [1.88, 0.72, 0.53, 0.35], "r²SCAN+rVV10": [2.12, 0.96, 0.77, 0.59], "optB88-vdW": [1.98, 0.82, 0.64, 0.45], "RPBE": [2.17, 1.01, 0.83, 0.64]}, "agreement": "The functionals agree on the sign at 300 °C, where they differ by up to 0.30 eV, or 43% of its mean size."}, "doses": [{"dose": "TiCpCl3", "sum": "TiCpCl3(g) + 1/2 TiCpNCl* → 1/2 TiN(s) + Ti(cyclo[CCHCHCHCH])Cl3* + 1/2 CpH(g) + 1/2 HCl(g)", "steps": [{"step": "TiCpCl3(g) → TiCpCl3*", "rev-vdW-DF2": [-1.91, 0.0, 3.7, 3.7, 3.7], "r²SCAN+rVV10": [-2.55, 0.0, 3.7, 3.7, 3.7], "optB88-vdW": [-2.16, 0.0, 3.7, 3.7, 3.7], "RPBE": [-0.79, 0.0, 3.7, 3.7, 3.7]}, {"step": "TiCpCl3* → Ti(cyclo[CCHCHCHCH])Cl3* + H*", "note": "Its top is the highest of several saddles.", "rev-vdW-DF2": [-0.44, 0.46, 6.8, 7.4, 7.9], "r²SCAN+rVV10": [-0.46, 0.68, 4.4, 5.4, 6.2], "optB88-vdW": [-0.5, 0.59, 5.4, 6.2, 6.9], "RPBE": [0.69, 1.51, -4.4, -1.8, 0.0], "bonds_at_the_saddle": "C–H 1.60 Å", "log10_prefactor": 11.4}, {"step": "TiCpNCl* → TiCpN* + Cl*", "times": "1/2", "rev-vdW-DF2": [0.93, 1.19, 0.7, 2.9, 4.4], "r²SCAN+rVV10": [0.78, 1.23, 0.3, 2.5, 4.1], "optB88-vdW": [0.88, 1.16, 1.0, 3.2, 4.7], "RPBE": [0.65, 1.07, 1.9, 3.9, 5.3], "bonds_at_the_saddle": "Ti–Cl 3.58 Å", "log10_prefactor": 13.3}, {"step": "TiCpN* → TiN* + (Cp)*", "times": "1/2", "rev-vdW-DF2": [1.47, 1.58, -3.3, -0.4, 1.6], "r²SCAN+rVV10": [1.69, 1.73, -5.0, -1.8, 0.4], "optB88-vdW": [1.43, 1.55, -3.0, -0.2, 1.8], "RPBE": [1.84, 2.0, -7.8, -4.2, -1.6], "bonds_at_the_saddle": "Ti–C 3.13 Å", "log10_prefactor": 13.4}, {"step": "(Cp)* + H* → CpH*", "times": "1/2", "rev-vdW-DF2": [0.28, 0.88, 3.3, 5.0, 6.1], "r²SCAN+rVV10": [0.53, 1.11, 0.8, 2.9, 4.4], "optB88-vdW": [0.34, 1.01, 1.9, 3.8, 5.1], "RPBE": [0.14, 0.83, 3.8, 5.4, 6.5], "bonds_at_the_saddle": "C–H 1.39 Å", "log10_prefactor": 12.7}, {"step": "CpH* → CpH(g)", "times": "1/2", "rev-vdW-DF2": [0.69, 0.69, 9.7, 10.8, 11.5], "r²SCAN+rVV10": [0.83, 0.83, 8.1, 9.5, 10.4], "optB88-vdW": [0.8, 0.8, 8.5, 9.8, 10.7], "RPBE": [-0.31, 0.0, 13.0, 13.1, 13.1], "log10_prefactor": 16.8}, {"step": "TiN* → TiN(s), as at a kink, with no saddle by assumption", "times": "1/2", "reaction_energy_eV": {"rev-vdW-DF2": -4.02, "r²SCAN+rVV10": -4.18, "optB88-vdW": -3.94, "RPBE": -3.71}}, {"step": "Cl* + H* → HCl(g)", "times": "1/2", "note": "No minimum was found for HCl*, whose pieces stand for it.", "rev-vdW-DF2": [1.44, 1.44, -0.1, 2.5, 4.3], "r²SCAN+rVV10": [1.84, 1.84, -4.4, -1.0, 1.3], "optB88-vdW": [1.62, 1.62, -2.1, 0.9, 3.0], "RPBE": [1.11, 1.11, 3.4, 5.4, 6.8], "log10_prefactor": 15.2}]}, {"dose": "NH3", "sum": "Ti(cyclo[CCHCHCHCH])Cl3* + NH3(g) → TiCpNCl* + 2 HCl(g)", "steps": [{"step": "NH3(g) → NH3*", "rev-vdW-DF2": [-0.86, 0.0, 5.3, 5.2, 5.2], "r²SCAN+rVV10": [-0.93, 0.0, 5.3, 5.2, 5.2], "optB88-vdW": [-0.89, 0.0, 5.3, 5.2, 5.2], "RPBE": [-0.37, 0.0, 5.3, 5.2, 5.2]}, {"step": "NH3* → NH2* + H*", "rev-vdW-DF2": [0.78, 1.06, 2.4, 4.1, 5.2], "r²SCAN+rVV10": [0.55, 1.03, 2.7, 4.3, 5.4], "optB88-vdW": [0.64, 1.08, 2.1, 3.8, 5.0], "RPBE": [0.67, 1.1, 1.9, 3.7, 4.9], "bonds_at_the_saddle": "N–H 1.51 Å", "log10_prefactor": 13.3}, {"step": "Ti(cyclo[CCHCHCHCH])Cl3* + H* → TiCpCl3*", "note": "Its top is the highest of several saddles.", "rev-vdW-DF2": [0.44, 0.9, 2.2, 3.9, 5.2], "r²SCAN+rVV10": [0.46, 1.15, -0.5, 1.7, 3.3], "optB88-vdW": [0.5, 1.09, 0.1, 2.2, 3.7], "RPBE": [-0.69, 0.82, 3.0, 4.6, 5.8], "bonds_at_the_saddle": "C–H 1.60 Å", "log10_prefactor": 11.8}, {"step": "TiCpCl3* → TiCpCl2* + Cl*", "note": "Its top is the highest of several saddles.", "rev-vdW-DF2": [-0.96, 0.02, 10.7, 10.8, 10.8], "r²SCAN+rVV10": [-0.8, 0.26, 8.2, 8.7, 9.0], "optB88-vdW": [-0.9, 0.06, 10.3, 10.4, 10.5], "RPBE": [-0.31, 0.82, 2.2, 3.7, 4.8], "bonds_at_the_saddle": "Ti–Cl 3.81 Å", "log10_prefactor": 10.9}, {"step": "TiCpCl2* + NH2* → Ti(NH2)CpCl2*", "rev-vdW-DF2": [-0.41, 0.38, 7.3, 8.1, 8.6], "r²SCAN+rVV10": [-0.41, 0.41, 6.9, 7.7, 8.3], "optB88-vdW": [-0.4, 0.38, 7.3, 8.0, 8.5], "RPBE": [-0.16, 0.61, 4.8, 6.0, 6.8], "bonds_at_the_saddle": "Ti–N 2.94 Å", "log10_prefactor": 11.4}, {"step": "Ti(NH2)CpCl2* → Ti(NH2)CpCl* + Cl*", "rev-vdW-DF2": [-0.17, 0.15, 11.1, 11.4, 11.6], "r²SCAN+rVV10": [-0.21, 0.15, 11.2, 11.4, 11.6], "optB88-vdW": [-0.18, 0.15, 11.2, 11.5, 11.6], "RPBE": [-0.43, 0.12, 11.4, 11.7, 11.8], "bonds_at_the_saddle": "Ti–Cl 3.28 Å", "log10_prefactor": 12.7}, {"step": "Ti(NH2)CpCl* → TiCp(NH)Cl* + H*", "rev-vdW-DF2": [0.52, 1.02, 3.2, 4.8, 6.0], "r²SCAN+rVV10": [0.36, 1.06, 2.7, 4.5, 5.7], "optB88-vdW": [0.42, 1.09, 2.5, 4.3, 5.5], "RPBE": [0.42, 1.09, 2.5, 4.2, 5.5], "bonds_at_the_saddle": "N–H 1.39 Å", "log10_prefactor": 13.8}, {"step": "TiCp(NH)Cl* → TiCpNCl* + H*", "rev-vdW-DF2": [1.0, 1.48, -1.8, 0.7, 2.5], "r²SCAN+rVV10": [0.83, 1.51, -2.1, 0.5, 2.3], "optB88-vdW": [0.88, 1.54, -2.4, 0.2, 2.1], "RPBE": [0.9, 1.56, -2.7, 0.0, 1.9], "bonds_at_the_saddle": "N–H 1.39 Å", "log10_prefactor": 13.8}, {"step": "Cl* + H* → HCl(g)", "times": "2", "values": "as above"}]}, {"dose": "H2", "sum": "1/2 TiCpNCl* + 1/2 H2(g) → 1/2 TiN(s) + 1/2 CpH(g) + 1/2 HCl(g)", "steps": [{"step": "TiCpNCl* → TiCpN* + Cl*", "times": "1/2", "values": "as above"}, {"step": "TiCpN* → TiN* + (Cp)*", "times": "1/2", "values": "as above"}, {"step": "H2(g) → H2*", "times": "1/2", "rev-vdW-DF2": [-0.12, 0.0, 5.6, 5.6, 5.6], "r²SCAN+rVV10": [-0.17, 0.0, 5.8, 5.7, 5.7], "optB88-vdW": [-0.13, 0.0, 5.7, 5.7, 5.7], "RPBE": [0.07, 0.07, 3.5, 3.9, 4.2]}, {"step": "H2* → 2 H*", "times": "1/2", "rev-vdW-DF2": [0.61, 0.89, 2.6, 4.2, 5.2], "r²SCAN+rVV10": [0.36, 0.85, 3.1, 4.5, 5.5], "optB88-vdW": [0.51, 0.94, 2.0, 3.7, 4.8], "RPBE": [0.54, 0.94, 2.1, 3.7, 4.8], "bonds_at_the_saddle": "H–H 1.19 Å", "log10_prefactor": 11.9}, {"step": "(Cp)* + H* → CpH*", "times": "1/2", "values": "as above"}, {"step": "CpH* → CpH(g)", "times": "1/2", "values": "as above"}, {"step": "TiN* → TiN(s), as at a kink, with no saddle by assumption", "times": "1/2", "values": "as above"}, {"step": "Cl* + H* → HCl(g)", "times": "1/2", "values": "as above"}]}]}, "competing_reactions": {"fastest_steps_of_each_reactant_and_ligand": {"TiCpCl3*": [{"step": "TiCpCl3* + H* → TiCl3* + CpH*", "note": "Its top is the highest of several saddles.", "rev-vdW-DF2": [-0.16, 0.05, 11.6, 11.6, 11.7], "r²SCAN+rVV10": [0.2, 0.44, 7.4, 8.2, 8.8], "optB88-vdW": [-0.08, 0.16, 10.4, 10.7, 10.9], "RPBE": [0.54, 0.71, 4.6, 5.9, 6.8], "bonds_at_the_saddle": "Ti–C 2.43 Å, C–H 1.42 Å", "log10_prefactor": 12.1}, {"step": "TiCpCl3* → TiCpCl2* + Cl*", "values": "as above"}, {"step": "TiCpCl3* → Ti(cyclo[CCHCHCHCH])Cl3* + H*", "values": "as above"}, {"step": "TiCpCl3* → TiCpCl3(g)", "rev-vdW-DF2": [1.91, 1.91, -2.6, 0.8, 3.1], "r²SCAN+rVV10": [2.55, 2.55, -9.5, -4.9, -1.7], "optB88-vdW": [2.16, 2.16, -5.3, -1.4, 1.2], "RPBE": [0.79, 0.79, 9.3, 10.6, 11.5], "log10_prefactor": 17.6}], "NH3*": [{"step": "NH3* + NH* → 2 NH2*", "rev-vdW-DF2": [-0.42, 0.0, 13.0, 13.1, 13.1], "r²SCAN+rVV10": [-0.51, 0.0, 13.0, 13.1, 13.1], "optB88-vdW": [-0.43, 0.0, 13.0, 13.1, 13.1], "RPBE": [-0.42, 0.04, 12.9, 12.7, 12.5], "bonds_at_the_saddle": "N–H 1.29 Å, N–H 1.34 Å", "log10_prefactor": 13.1}, {"step": "NH3* + N* → NH2* + NH*", "rev-vdW-DF2": [-0.68, 0.15, 11.6, 11.6, 11.6], "r²SCAN+rVV10": [-0.97, 0.11, 12.0, 12.0, 11.9], "optB88-vdW": [-0.91, 0.16, 11.4, 11.5, 11.5], "RPBE": [-1.06, 0.24, 10.6, 10.8, 11.0], "bonds_at_the_saddle": "N–H 1.23 Å, N–H 1.40 Å", "log10_prefactor": 12.9}, {"step": "NH3* → NH3(g)", "rev-vdW-DF2": [0.86, 0.86, 7.0, 8.4, 9.3], "r²SCAN+rVV10": [0.93, 0.93, 6.2, 7.7, 8.8], "optB88-vdW": [0.89, 0.89, 6.7, 8.1, 9.1], "RPBE": [0.37, 0.37, 12.2, 12.7, 13.0], "log10_prefactor": 15.9}, {"step": "NH3* → NH2* + H*", "values": "as above"}], "H2*": [{"step": "H2* → H2(g)", "rev-vdW-DF2": [0.12, 0.12, 13.0, 13.1, 13.1], "r²SCAN+rVV10": [0.17, 0.17, 12.6, 12.7, 12.8], "optB88-vdW": [0.13, 0.13, 13.0, 13.1, 13.1], "RPBE": [-0.07, 0.0, 13.0, 13.1, 13.1], "log10_prefactor": 14.1}, {"step": "H2* → 2 H*", "values": "as above"}, {"step": "H2* + Cl* → Cl* + 2 H*", "note": "No minimum was found for HCl*, whose pieces stand for it.", "rev-vdW-DF2": [0.61, 1.78, -5.9, -2.7, -0.4], "r²SCAN+rVV10": [0.36, 1.87, -6.8, -3.5, -1.1], "optB88-vdW": [0.51, 1.81, -6.3, -3.0, -0.7], "RPBE": [0.54, 1.78, -5.9, -2.7, -0.4], "bonds_at_the_saddle": "H–H 3.76 Å, H–Cl 1.30 Å", "log10_prefactor": 13.0}], "(Cp)*": [{"step": "(Cp)* → cyclo[CCHCHCHCH]* + H*", "rev-vdW-DF2": [1.65, 2.11, -9.1, -5.4, -2.8], "r²SCAN+rVV10": [1.47, 2.15, -9.5, -5.7, -3.1], "optB88-vdW": [1.56, 2.19, -9.9, -6.1, -3.4], "RPBE": [1.68, 2.21, -10.1, -6.2, -3.5], "bonds_at_the_saddle": "C–H 1.62 Å", "log10_prefactor": 13.2}, {"step": "(Cp)* → CHCHCHCHCH*", "rev-vdW-DF2": [2.23, 2.43, -12.8, -8.4, -5.3], "r²SCAN+rVV10": [2.11, 2.42, -12.7, -8.3, -5.3], "optB88-vdW": [2.08, 2.4, -12.5, -8.2, -5.1], "RPBE": [2.05, 2.6, -14.6, -9.9, -6.6], "bonds_at_the_saddle": "C–C 2.18 Å", "log10_prefactor": 13.0}]}, "the_precursor_alone": {"about": "One dose and purge of the precursor on the clean face at 400 °C, in rev-vdW-DF2's simulation.", "gases_given_off_less_taken_up_per_nm2": {"TiCpCl3(g)": -1.9, "CpH(g)": 0.4, "HCl(g)": 0.21, "H2(g)": 0.19}, "left_on_each_nm2": {"Ti(cyclo[CCHCHCHCH])Cl3*": 0.99, "TiCpCl2*": 0.48, "TiCl4*": 0.4, "TiCpCl*": 0.071}, "one_of_its_routes": "TiCpCl3(g) → 1/2 Ti(cyclo[CCHCHCHCH])Cl3* + 1/2 TiCpCl2* + 1/2 HCl(g)", "steps": [{"step": "TiCpCl3(g) → TiCpCl3*", "values": "as above"}, {"step": "TiCpCl3* → TiCpCl2* + Cl*", "times": "1/2", "values": "as above"}, {"step": "TiCpCl3* → Ti(cyclo[CCHCHCHCH])Cl3* + H*", "times": "1/2", "values": "as above"}, {"step": "Cl* + H* → HCl(g)", "times": "1/2", "values": "as above"}]}, "by_thermodynamics": {"about": "Each reactant's most favourable overall reaction by itself or with the film, whatever its rate, among the calculated solids and this network's gases, by rev-vdW-DF2's free energy at 300 °C.", "TiCpCl3": {"reaction": "TiCpCl3(g) → 1/4 TiC(s) + 7/2 C(s) + 3/4 TiCl4(g) + 5/4 CH4(g)", "electronic energy, and free energy at 200, 300 and 400 °C with each gas at 1 bar, in eV": {"rev-vdW-DF2": [-1.52, -2.09, -2.19, -2.29], "r²SCAN+rVV10": [-1.51, -2.09, -2.19, -2.29], "optB88-vdW": [-1.55, -2.13, -2.23, -2.32], "RPBE": [-1.19, -1.77, -1.87, -1.96]}, "agreement": "The functionals agree on the sign at 300 °C, where they differ by up to 0.36 eV, or 17% of its mean size."}, "NH3": {"reaction": "NH3(g) → 3/2 H2(g) + 1/2 N2(g)", "electronic energy, and free energy at 200, 300 and 400 °C with each gas at 1 bar, in eV": {"rev-vdW-DF2": [0.84, -0.01, -0.12, -0.24], "r²SCAN+rVV10": [0.99, 0.14, 0.03, -0.09], "optB88-vdW": [0.77, -0.08, -0.19, -0.31], "RPBE": [0.8, -0.05, -0.16, -0.28]}, "agreement": "The functionals disagree on the sign at 300 °C, where they differ by up to 0.22 eV, or 176% of its mean size."}, "H2": "none"}, "decomposition_in_the_gas": {"method": "Single points in Gaussian bases in our DFT code, on PBE0-D3(BJ) structures, for the single steps that a search with the learned potential OrbMol-v2 found likeliest. Saddles have transition-state theory's rates, and bonds that break without one a ceiling, from rejoining at every collision. The rates are for 10 Pa of the vapour in 100 Pa of N2, and are forward ones alone, so less is lost where the products rejoin. Surfaces, chains and routes of several steps aren't counted, and can be far faster. Against 5 measured rates of silanes' and aluminium alkyls' eliminations at high pressure, the rates were off by a mean factor of 18.1 in ωB97M-V, 19.8 in PBE0-D3(BJ) and 86.0 in r²SCAN-D4. As free-energy barriers, in ωB97M-V, 8 differences between them of over 0.2 eV (0.68 on average) were 29% off, and 100% had the right sign. So ωB97M-V missed our pass mark (tenfold, with differences under 50% off and 85% right in sign). No transition metal's rate was checked, nor the slowing at low pressure. These rates aren't in the simulation.", "TiCpCl3": {"fastest_at_400_°C": "TiCpCl3 → TiCl3 + Cp", "doubts": ["Some of these results are doubtful; see the notes after them."], "log10 of a ceiling on the calculated channels' forward rate per second at 200, 300 and 400 °C": {"ωB97M-V": [-12.3, -6.8, -3.0], "PBE0-D3(BJ)": [-13.6, -7.9, -3.9], "r²SCAN-D4": [-15.0, -9.1, -4.9], "ωB97M(2)": [-17.0, -10.7, -6.3], "CCSD(T)": [-16.8, -10.5, -6.1]}, "notes_on_the_results": {"doubts": ["ωB97M-V's energy of TiCpCl3 → TiCl3 + Cp is 40 kJ/mol below CCSD(T)'s 346 (both electronic), so the main value is unsure."]}}, "NH3": {"fastest_at_400_°C": "NH3 → NH2 + H", "log10 of a ceiling on the calculated channels' forward rate per second at 200, 300 and 400 °C": {"ωB97M-V": [-38.2, -29.6, -23.6], "PBE0-D3(BJ)": [-36.8, -28.6, -22.7], "r²SCAN-D4": [-36.3, -28.1, -22.3], "ωB97M(2)": [-38.4, -29.8, -23.8], "CCSD(T)": [-37.9, -29.4, -23.5]}}, "H2": {"fastest_at_400_°C": "H2 → 2 H", "log10 of a ceiling on the calculated channels' forward rate per second at 200, 300 and 400 °C": {"ωB97M-V": [-39.8, -31.6, -25.8], "PBE0-D3(BJ)": [-38.0, -30.1, -24.5], "r²SCAN-D4": [-39.4, -31.3, -25.6], "ωB97M(2)": [-39.8, -31.6, -25.8], "CCSD(T)": [-40.2, -31.9, -26.1]}}}}, "simulated_growth": {"about": "Simulated every 25 °C. Growth is the metal's atoms a nm² in the last cycle, and counts from 0.15. It's unlimited, as in chemical vapour deposition, if it's over 30 or if a dose of the precursor by itself still deposits over a quarter as much after 200 to 1,900 s of it, on the shared steps, which lack any traps or routes that this cycle's add. That deposit may then still be changing, by tenfold or more. What one reactant deposits otherwise is named at about that share, and etching is a net loss of the metal. Such rates assume an endless supply of gas. Self-limited growth needn't be saturated, since the cycle may clear the residues that stop a reactant by itself. A window is where growth is self-limited, the metal's share of the deposit is within 9 at.% of the film's, the precursor doesn't go on depositing with its residues, and no foreign solid is named. One is named only if it's favoured at the end of every dose (in unlimited growth, of the precursor's), among the elements and the incomplete set of compounds, nearly all binary, that were calculated. The face also has to hold over one atom a nm² of each of its foreign elements, even if only in whole ligands, so a solid may be favoured within a window too. Of several, the one that gains most for each of its atoms is named, though another may be more stable. Where the cycles swing, and no solid passes that test in all of them, one that passes it in over half of them is named. All four functionals put every checked deposition from a halide, a carbonyl or RuO4 too far uphill, by about half of its enthalpy's mean size, so a lack of growth, or etching, may be false even where they agree.", "doubt": "On a nitride the model has only some of the states through which a real cycle may run, and the metal has to lose its halogens and organic ligands before it joins the film. That can decide the outcome, so a lack of growth may be false. The precursor's carbon has no sink in the model's main runs, so any that stays shuts the face, and limits the growth by assumption. A lack of deposition by the precursor alone, or a window's upper end, is therefore no sign that it's stable. In the other limit, if its carbon can also become graphite with no barrier, which may be too easy, the precursor alone still stops up to 650 °C in rev-vdW-DF2. Other residues, or fragments that don't reach bare C, can still shut the face, so that is no sign of stability either. Whether rev-vdW-DF2 has a window rests on which adsorbates are assumed to crowd each other.", "rev-vdW-DF2": {"outcomes": {"50 to 375 °C": "no growth of TiN", "400 to 650 °C": "self-limited growth"}, "°C": [100, 150, 200, 250, 300, 350, 400], "Ti in a cycle": [0, 0, 0, 0, 0, 0.013, 0.17], "N in a cycle": [0, 0, 0, 0, 0, 0.013, 0.17], "Ti from the precursor alone, with no sink for its carbon": [0, 0, 0, 0, 0, 0, 0], "Ti from the precursor alone, if its residues can form solids, and its carbon graphite, with no barrier": [0, 0, 0, 0, 0, 0, 0], "C left in broken ligands by its first dose": [7.7, 7.6, 7.3, 7.1, 6.4, 5.3, 5.0], "at_375_°C_where_the_cycles_give_no_growth": {"left_on_each_nm2": {"TiCp(NH)Cl*": 1.3, "TiCpNCl*": 0.97, "TiCl4*": 0.078}, "most_limiting_step": "TiCpN* → TiN* + (Cp)*, in the dose and purge of H2. Its barrier on the bare face is 1.58 eV. Made ten times faster both ways, it raises the growth a few cycles later from 0.051 to 0.15, the most of 10 tried that pile up no residue. Over the last 20 of 200 more cycles the mean growth is 0.14 with that haste, and 0.051 without."}}, "r²SCAN+rVV10": {"outcomes": {"50 to 425 °C": "no growth of TiN", "450 to 650 °C": "self-limited growth"}, "°C": [100, 150, 200, 250, 300, 350, 400], "Ti in a cycle": [0, 0, 0, 0, 0, 0, 0.023], "N in a cycle": [0, 0, 0, 0, 0, 0, 0.023], "Ti from the precursor alone, with no sink for its carbon": [0, 0, 0, 0, 0, 0, 0], "Ti from the precursor alone, if its residues can form solids, and its carbon graphite, with no barrier": [0, 0, 0, 0, 0, 0, 0], "C left in broken ligands by its first dose": [8.2, 7.4, 6.0, 7.3, 7.2, 6.5, 6.6], "at_400_°C_where_the_cycles_give_no_growth": {"left_on_each_nm2": {"TiCpNCl*": 1.3, "TiCl4*": 0.62, "TiCp(NH)Cl*": 0.43, "Ti(cyclo[CCHCHCHCH])Cl3*": 0.058}, "most_limiting_step": "None was confirmed. Making NH2* + H* → NH3* ten times faster both ways raises the growth a few cycles later from 0.023 to 0.035, the most of 15 tried that pile up no residue, but that gain fades. Over the last 20 of 200 more cycles the mean growth is 0.033 with that haste, and 0.024 without. No other step was followed so long."}}, "optB88-vdW": {"outcomes": {"50 to 350 °C": "no growth of TiN", "375 to 400 °C": "no growth of TiN, with solid C favoured", "425 to 450 °C": "self-limited growth, with solid C favoured", "475 to 650 °C": "self-limited growth"}, "°C": [100, 150, 200, 250, 300, 350, 400], "Ti in a cycle": [0, 0, 0, 0, 0, 0.0074, 0.086], "N in a cycle": [0, 0, 0, 0, 0, 0.0074, 0.086], "Ti from the precursor alone, with no sink for its carbon": [0, 0, 0, 0, 0, 0, 0], "Ti from the precursor alone, if its residues can form solids, and its carbon graphite, with no barrier": [0, 0, 0, 0, 0, 0, 0], "still_changing_in_the_last_cycle": "300 °C", "C left in broken ligands by its first dose": [6.5, 7.4, 7.3, 6.9, 5.6, 4.9, 5.4], "at_400_°C_where_the_cycles_give_no_growth": {"left_on_each_nm2": {"TiCpNCl*": 1.8, "TiCp(NH)Cl*": 0.3, "TiCl4*": 0.16, "(Cp)*": 0.085}, "most_limiting_step": "Cl* + H* → HCl(g), in the dose and purge of NH3. Its barrier on the bare face is 1.62 eV. Made ten times faster both ways, it raises the growth a few cycles later from 0.086 to 0.27, the most of 15 tried that pile up no residue. Over the last 20 of 200 more cycles the mean growth is 0.27 with that haste, and 0.086 without."}}, "RPBE": {"outcomes": {"50 to 325 °C": "no growth of TiN", "350 °C": "no growth of TiN, with solid C favoured", "375 to 650 °C": "no growth of TiN"}, "°C": [100, 150, 200, 250, 300, 350, 400], "Ti in a cycle": [0, 0, 0, 0, 0, 0, 0], "N in a cycle": [0, 0, 0, 0, 0, 0, 0], "Ti from the precursor alone, with no sink for its carbon": [0, 0, 0, 0, 0, 0, 0], "Ti from the precursor alone, if its residues can form solids, and its carbon graphite, with no barrier": [0, 0, 0, 0, 0, 0, 0], "C left in broken ligands by its first dose": [0, 0, 0, 0, 0, 0, 0], "at_400_°C_where_the_cycles_give_no_growth": {"left_on_each_nm2": {}}}, "rev-vdW-DF2, if every adsorbate crowds every other": {"50 to 325 °C": "no growth of TiN", "350 to 400 °C": "no growth of TiN, with solid C favoured", "425 to 450 °C": "self-limited growth, with solid C favoured", "475 to 650 °C": "self-limited growth"}, "rev-vdW-DF2, if a metal atom can join or leave the film with one halogen, as at a kink": {"50 to 375 °C": "no growth of TiN", "400 to 650 °C": "self-limited growth"}}, "one_simulated_cycle": {"about": "Cycle 48 of rev-vdW-DF2's simulation at 400 °C, on each nm². Only the largest amounts are given.", "doses": [{"dose": "TiCpCl3", "gases_given_off_less_taken_up": {"TiCpCl3(g)": -0.18, "HCl(g)": 0.094, "H2(g)": 0.08, "CpH(g)": 0.064, "TiCl4(g)": 0.0086}, "left_after_its_purge": {"TiCpNCl*": 1.3, "TiCp(NH)Cl*": 0.7, "TiCl4*": 0.19, "Ti(cyclo[CCHCHCHCH])Cl3*": 0.14}, "change_in_solids": {"TiN(s)": 0.069}}, {"dose": "NH3", "gases_given_off_less_taken_up": {"HCl(g)": 0.38, "NH3(g)": -0.2, "H2(g)": 0.14, "CpH(g)": 0.024}, "left_after_its_purge": {"TiCpNCl*": 1.6, "TiCp(NH)Cl*": 0.49, "TiCl4*": 0.17}, "change_in_solids": {"TiN(s)": 0.022}}, {"dose": "H2", "gases_given_off_less_taken_up": {"H2(g)": -0.29, "CpH(g)": 0.09, "NH3(g)": 0.025, "HCl(g)": 0.023}, "left_after_its_purge": {"TiCpNCl*": 1.1, "TiCp(NH)Cl*": 0.9, "TiCl4*": 0.18}, "change_in_solids": {"TiN(s)": 0.078}}]}, "simulated_window_up_to_400_°C": {"rev-vdW-DF2": "400 °C", "r²SCAN+rVV10": "none", "optB88-vdW": "none", "RPBE": "none", "agreement": "The functionals disagree on whether there is one.", "rev-vdW-DF2, if every adsorbate crowds every other": "none", "rev-vdW-DF2, if the steps whose tops weren't found have no barrier": "400 °C", "rev-vdW-DF2, if a metal atom can join or leave the film with one halogen, as at a kink": "400 °C", "what the precursor's own deposition leaves of each window if its carbon can also become graphite with no barrier": {"rev-vdW-DF2": "400 °C"}, "caveat": "Within rev-vdW-DF2's window, a long dose of the precursor by itself favours solid C. It might go on decomposing on that solid, which the model can't show, so a real window may end far lower.", "solids_within_a_cycle": "At 400 °C rev-vdW-DF2 favours solid C after TiCpCl3, by 0.39 eV an atom; and C after NH3, by 0.10 eV an atom. The model keeps such atoms on top, for another dose to remove, so a real film may be less pure, or that solid."}}